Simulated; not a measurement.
{"formula": "TlH2F3", "space_group": "C2/c", "property": "spin–orbit splittings at the band edges", "method": {"name": "r²SCAN with spin–orbit coupling", "program": "dft", "known_error": "In our tests on 11 semiconductors with no atom heavier than tellurium, r²SCAN's split-off energies were typically 5% under the measured ones (in Carrier and Wei, arXiv:cond-mat/0403409), while its gaps are usually too narrow, and its spin splittings have had only one test against measurement (Sakano et al., arXiv:1205.3005)."}, "notes": ["The bands, and so the gap, were made self-consistent with spin–orbit coupling, with no atom moved.", "The crystal has an inversion, which with time reversal keeps every level twofold, so no band's spins are split.", "Coordinates of k are in the reciprocal axes of the conventional cell.", "The remaining notes are on the crystal's structure and ground state.", "Without spin–orbit coupling, the gap in r²SCAN of a halide of Tl or Pb is typically about 10% too narrow.", "With spin–orbit coupling a gap in r²SCAN is usually too narrow, so it needn't be nearer the real one than the gap without."], "caution": "The crystal's structure or ground state is in some doubt; see the notes after the results.", "structure": {"cell": {"a": 8.971, "b": 6.541, "c": 7.754, "beta": 137.04}, "sites": [["Tl", "4e", 0, 0.0861, 0.25], ["H", "8f", 0.0985, 0.3733, 0.7213], ["F", "4e", 0, 0.504, 0.25], ["F", "8f", 0.183, 0.272, 0.7194]], "relaxed_in": "r²SCAN", "starting_structure": "a calculated one from the Alexandria database"}, "values": {"r²SCAN_gap_without_the_coupling_eV": 5.13, "r²SCAN_gap_with_the_coupling_eV": 4.87, "valence_top_at": "zone-boundary point k = (1, 0, −1)", "conduction_bottom_at": "near k = (0.53, 0.55, −0.18)", "valence_spin_splitting_meV": 0, "valence_spin_splitting_coefficient_α_eV_Å": 0, "conduction_spin_splitting_meV": 0, "conduction_spin_splitting_coefficient_α_eV_Å": 0}, "ground_state": {"method": "r²SCAN", "program": "dft", "energy_above_hull_meV_per_atom": 2, "magnetic_order": "none"}, "notes_on_the_results": {"notes": ["Without the coupling, neither edge is a threefold level that lies clear of the other bands, so no split-off energy is given.", "The remaining notes are on the crystal's structure and ground state.", "The crystal's relaxation moved far from the starting structure."]}, "run_times": {"this_property": ["r²SCAN+SOC single point with band energies (12 atoms, 60 k-points, with a search for the band edges over many further k-points): 8 s on 16 vCPUs (AMD EPYC)."]}}